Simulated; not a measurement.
{"formula": "IrGa3", "space_group": "P4_2/mnm", "property": "vacancy", "of": {"defect": "Ga vacancy", "charge": 0}, "method": {"name": "r²SCAN supercell, relaxed in a fixed cell", "program": "dft", "known_error": "In 25 pure metals the vacancy's energy was 0.3 eV from the measured one on average and up to 1.1 eV off, and five vacancies other than O's in compounds with a gap were 0.2 to 1.1 eV too low; no alloy or metallic compound was checked, and of magnetic compounds only two oxides, whose O vacancies were 0.3 and 0.9 eV too high."}, "notes": ["Only the neutral defect was calculated, though in a crystal with a gap a charged one may cost less.", "An element's sites are numbered in the order in which the structure lists them.", "The values leave out spin–orbit coupling.", "The remaining notes are on the crystal's structure and ground state.", "In an intermetallic compound, boride, carbide or silicide of a transition metal, the gap in r²SCAN can be too wide as well as too narrow.", "With spin–orbit coupling a gap in r²SCAN is usually too narrow, so it needn't be nearer the real one than the gap without."], "caution": "The crystal's structure or ground state is in some doubt; see the notes after the results.", "values": {"formation_energy_with_its_atom_put_in_its_element_eV": null, "element_as": null, "change_of_net_moment_muB": null}, "structure": {"cell": {"a": 6.519, "c": 6.61}, "sites": [["Ir", "4f", 0.1603, 0.1603, 0], ["Ga", "4c", 0, 0.5, 0], ["Ga", "8j", 0.3623, 0.3623, 0.2414]], "relaxed_in": "r²SCAN", "starting_structure": "a calculated one from the Materials Project"}, "ground_state": {"method": "r²SCAN", "program": "dft", "energy_above_hull_meV_per_atom": 31, "magnetic_order": "none"}, "notes_on_the_results": {"notes": ["Its energy isn't settled. Of the 30 atoms over 5.1 Å away, it moves 4 by more than the 0.5 Å that is allowed. The largest such move is Ga's 0.71 Å, so the supercell may be too small for it, or the crystal unstable. The crystal itself has a lower form, into which the defect lets it relax. With the atom put back, the supercell of 64 atoms relaxes to 6 meV per atom under the crystal, or 0.36 eV in all. There Ga has moved furthest, by 0.59 Å, and to within 0.1 Å the space group is C2/m. In a supercell of 64 atoms that repeats every 11.3 Å, the calculation gave −0.09 eV for the vacancy on Ga2, against α-Ga (space group Cmce). The vacancy is set against the supercell relaxed without it, which lies 0.36 eV under the undistorted crystal. A lone vacancy's energy in this crystal may be very different, so nothing here counts as a value. A learned potential (PET-OMat) gave DFT its first guess.", "The remaining notes are on the crystal's structure and ground state.", "Another structure of this formula, one built by analogy with a form of IrIn₃, in space group Pnma, lies 23 meV per atom below the crystal.", "Spin–orbit coupling takes the ground state's density of states at the Fermi level from 0.00 to 0.03 per eV per atom."]}, "run_times": {"this_property": ["The learned potential PET-OMat, relaxations of a supercell with a vacancy (63 atoms, 2 defect positions): 1.8 min on 16 vCPUs (AMD EPYC).", "r²SCAN relaxation in a fixed cell, 7 runs (2×2×2 k-mesh): from 30 s (63 atoms, 12 steps) to 2.9 min (64 atoms, 13 steps) on 16 vCPUs (Intel Xeon), summing to 13 min.", "r²SCAN single point, 16 runs: from 25 s (63 atoms, 2×2×2 k-mesh) to 2.3 min (63 atoms, 32 k-points) on 16 vCPUs, summing to 20 min.", "r²SCAN single point (16 atoms, 32 k-points): 10 s on 4 vCPUs (Intel Xeon 6975P-C).", "Together these used 9.2 vCPU-hours.", "Its runs, timed or not, include those on the perfect crystal, but not any shared ones behind its element's energy."]}}